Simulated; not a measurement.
{"formula": "FePd4Zn", "space_group": "P4/mmm", "property": "altermagnetism and spin splitting", "method": {"name": "r²SCAN", "program": "dft", "known_error": "Its classing of a given order agreed with a second analysis for all 137 antiferromagnets in our tests, so it is as sure as the calculated order and structure."}, "notes": ["These values belong to the calculated collinear order, which may well not be the real one, and another order would have others.", "The remaining notes are on the crystal's structure and ground state.", "r²SCAN puts the magnetic metals Cr, Fe and Co too low in energy beside many of their compounds, so one that has been made can seem unstable, most of all where that element is among its competing phases.", "r²SCAN can give a metal moments that are too large, or that the real one lacks, and can choose the wrong order."], "caution": "The crystal's structure or ground state is in some doubt; see the notes after the results.", "values": {"is_altermagnet": false, "largest_spin_moment_within_a_sphere_μB": 3.43}, "structure": {"cell": {"a": 2.896, "c": 10.226}, "sites": [["Fe", "1a", 0, 0, 0], ["Pd", "2g", 0, 0, 0.3452], ["Pd", "2h", 0.5, 0.5, 0.1548], ["Zn", "1d", 0.5, 0.5, 0.5]], "relaxed_in": "r²SCAN", "starting_structure": "a calculated one from the Alexandria database"}, "ground_state": {"method": "r²SCAN", "program": "dft", "energy_above_hull_meV_per_atom": 11, "magnetic_order": "antiferromagnetic", "kind_of_order_is_decided_in_this_method": false}, "notes_on_the_results": {"notes": ["In the calculated order, spins are parallel out to 9.16 Å, and opposed in all of the Fe–Fe pairs at 10.23 Å and in none at 10.44 Å. The real crystal's pattern can be another.", "It isn't an altermagnet, since a translation takes one spin's atoms to the other's, which makes the two spins' bands the same at every k-point. None of the orders that were searched is one.", "The remaining notes are on the crystal's structure and ground state.", "The magnetic order is undecided, since the lowest states are too close to rank with confidence."]}}